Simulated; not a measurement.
{"formula": "Rb4PbO3", "space_group": "Pbca", "property": "electric field gradients and quadrupole couplings", "method": {"name": "r²SCAN", "program": "dft", "known_error": "In our tests on 74 crystals, 83 quadrupole couplings of various elements lay typically 10% from the measured ones, and within 25% four times in five, though small ones can be far off."}, "notes": ["The gradients are for atoms at rest. Vzz is the tensor's principal value of largest size. A coupling is the size of eQVzz/h, for the isotope's tabulated quadrupole moment Q (Stone, IAEA, INDC(NDS)-0833, 2021). A site's number counts its element's sites in the structure's order.", "Spin–orbit coupling is left out, which can move the gradients at and beside Pb. In our tests it moved some heavy elements' by next to nothing, and Bi's in Bi₂Se₃ by over half.", "We haven't compared a gradient at Pb with measurement, so the known error doesn't cover it.", "The remaining notes are on the crystal's structure and ground state.", "The gap in r²SCAN is typically 20 to 30% too narrow, by our tests."], "caution": "Some of these results are doubtful; see the notes after them.", "values": {"sites": {"Rb1": {"Vzz_1e21_V_per_m2": -7.22, "asymmetry": 0.87, "Vzz_axis": "at 38° to its shortest bond (to O)", "isotope": "87Rb", "quadrupole_coupling_size_MHz": 23.3, "highest_NQR_line_MHz": 13.0}, "Rb2": {"Vzz_1e21_V_per_m2": 7.26, "asymmetry": 0.19, "Vzz_axis": "at 70° to its shortest bond (to O)", "isotope": "87Rb", "quadrupole_coupling_size_MHz": 23.4, "highest_NQR_line_MHz": 11.8}, "Rb3": {"Vzz_1e21_V_per_m2": 7.33, "asymmetry": 0.6, "Vzz_axis": "at 55° to its shortest bond (to O)", "isotope": "87Rb", "quadrupole_coupling_size_MHz": 23.6, "highest_NQR_line_MHz": 12.5}, "Rb4": {"Vzz_1e21_V_per_m2": -8.17, "asymmetry": 0.88, "Vzz_axis": "at 14° to its shortest bond (to O)", "isotope": "87Rb", "quadrupole_coupling_size_MHz": 26.4, "highest_NQR_line_MHz": 14.8}, "Pb": {"Vzz_1e21_V_per_m2": -25.9, "asymmetry": 0.1}, "O1": {"Vzz_1e21_V_per_m2": 6.72, "asymmetry": 0.34, "isotope": "17O", "quadrupole_coupling_size_MHz": 4.16, "highest_NQR_line_MHz": 1.22}, "O2": {"Vzz_1e21_V_per_m2": 7.27, "asymmetry": 0.19, "isotope": "17O", "quadrupole_coupling_size_MHz": 4.5, "highest_NQR_line_MHz": 1.34}, "O3": {"Vzz_1e21_V_per_m2": 7.35, "asymmetry": 0.26, "isotope": "17O", "quadrupole_coupling_size_MHz": 4.55, "highest_NQR_line_MHz": 1.35}}}, "structure": {"cell": {"a": 6.802, "b": 11.917, "c": 19.752}, "sites": [["Rb", "8c", 0.0449, 0.1184, 0.2017], ["Rb", "8c", 0.1269, 0.6718, 0.653], ["Rb", "8c", 0.2292, 0.1895, 0.4438], ["Rb", "8c", 0.2483, 0.0569, 0.0353], ["Pb", "8c", 0.1113, 0.5645, 0.8476], ["O", "8c", 0.0373, 0.5987, 0.1574], ["O", "8c", 0.043, 0.1451, 0.5683], ["O", "8c", 0.1225, 0.0152, 0.9005]], "relaxed_in": "r²SCAN", "starting_structure": "a measured one from the Crystallography Open Database"}, "ground_state": {"method": "r²SCAN", "program": "dft", "energy_above_hull_meV_per_atom": 0, "magnetic_order": "none"}, "notes_on_the_results": {"notes": ["Where the asymmetry is near 1, Vzz's sign and axis say little."]}, "run_times": {"this_property": ["r²SCAN single point with electric field gradients (64 atoms, 30 k-points): 35 s on 16 vCPUs (AMD EPYC)."]}}